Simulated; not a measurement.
{"formula": "ZrFeRhSi2", "space_group": "I-4m2", "property": "electric field gradients and quadrupole couplings", "method": {"name": "r²SCAN", "program": "dft", "known_error": "In our tests on 74 crystals, none a known magnet or with a U, 83 quadrupole couplings lay typically 10% from the measured ones, but small ones can be far off, and in four salts with nearly degenerate d orbitals Fe's Mössbauer splittings were mostly 1.6 to 3 times too large."}, "notes": ["The gradients are for atoms at rest. Vzz is the tensor's principal value of largest size. A coupling is the size of eQVzz/h, for the isotope's tabulated quadrupole moment Q (Stone, IAEA, INDC(NDS)-0833, 2021).", "The remaining notes are on the crystal's structure and ground state.", "r²SCAN puts the magnetic metals Cr, Fe and Co too low in energy beside many of their compounds, so one that has been made can seem unstable, most of all where that element is among its competing phases.", "r²SCAN can give a metal moments that are too large, or that the real one lacks, and can choose the wrong order."], "caution": "Some of these results are doubtful; see the notes after them.", "structure": {"cell": {"a": 3.868, "c": 9.845}, "sites": [["Zr", "2a", 0, 0, 0], ["Fe", "2c", 0, 0.5, 0.25], ["Rh", "2d", 0, 0.5, 0.75], ["Si", "4e", 0, 0, 0.3816]], "relaxed_in": "r²SCAN", "starting_structure": "a calculated one from the Open Quantum Materials Database"}, "values": {"sites": {"Zr": {"Vzz_1e21_V_per_m2": -2.87, "asymmetry": 0.9, "Vzz_axis": "along c", "isotope": "91Zr", "quadrupole_coupling_size_MHz": 12.2, "highest_NQR_line_MHz": 3.28}, "Fe": {"Vzz_1e21_V_per_m2": 3.39, "asymmetry": 0.21}, "Rh": {"Vzz_1e21_V_per_m2": 3.03, "asymmetry": 0.26}, "Si": {"Vzz_1e21_V_per_m2": 1.02, "asymmetry": 0.6}}}, "ground_state": {"method": "r²SCAN", "program": "dft", "energy_above_hull_meV_per_atom": 49, "magnetic_order": "antiferromagnetic"}, "notes_on_the_results": {"notes": ["At Fe, Rh and Si, a coarser mesh of k-points may change the gradient by up to a quarter, or by 0.04 × 10²¹ V/m² where it is small.", "The gradients are those of the magnetic state, whose order, uneven filling of the orbitals or slight distortion can give a site a gradient or an asymmetry that the structure's symmetry forbids. Where it makes a site's atoms differ, the largest is given. Vzz runs from −0.46 to +1.02 at Si. An NQR line leaves out the hyperfine field of that order, which would split it.", "Where the asymmetry is near 1, Vzz's sign and axis say little.", "The remaining notes are on the crystal's structure and ground state.", "In its magnetic order, a distortion strains the crystal by up to 1.2% and shifts atoms by up to 0.06 Å, which is averaged out in the structure that is given."]}, "run_times": {"this_property": ["r²SCAN single point with electric field gradients, 2 runs (10 atoms, spin-polarised): 3.7 min (1,512 k-points) and 6.7 min (3,240 k-points) on 16 vCPUs (AMD EPYC)."]}}